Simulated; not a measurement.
{"step": "CCCHCHCO* → CHCHCC* + CO*", "face": "Rh(100)", "about": "Part of a network of reactions for the thermal atomic layer deposition of Rh on itself. The slab was cut from the crystal at rev-vdW-DF2's lattice (a = 3.811 Å), and is 7.6 Å thick, with its lowest 60% of atoms held. In rev-vdW-DF2 its surface energy is 14% above that of the lowest face that was tried, (111). In rev-vdW-DF2's tests of this slab with Cl, CO and an adatom, a finer k-mesh than the energies' moved an energy of adsorption by up to 0.01 eV (0.6%), a wider cell (where the site was the same) by 0.007 eV (0.4%), and more held layers by 0.02 eV (1.1%), where the percentages are of those energies' mean size.", "method": "Plane-wave PAW DFT in our DFT code. rev-vdW-DF2 made the structures and vibrations, from starts that learned potentials proposed, and r²SCAN+rVV10, optB88-vdW and RPBE are single points on those structures. optB88-vdW is close kin to rev-vdW-DF2, so their agreement shows little, and RPBE has no dispersion, so it binds large fragments too weakly. A star marks what is adsorbed. Each fragment is alone in its cell on a clean face, where a film that grows is crowded and rough. Energies are electronic, with no zero-point energy unless they say so. The slab is Rh80, with its lowest 48 atoms held, in a cell of 1.16 nm² by 25 Å, with a dipole correction. Its k-mesh is 2×2 shifted for structures and 3×3 for energies, which are extrapolated from a Gaussian smearing of 0.2 eV. Each energy had a search for lower electronic states. rev-vdW-DF2's also tested for a magnet, and the other methods have spin only where it found one. Wavenumbers are with the slab held still, so by the reduced mass the stretch of a bond to one of its atoms is too low, by up to about half where that atom is much the lighter. Reactants and products are each at their lowest found, and apart, from runs that aren't among those timed here. Atoms count as bonded within 1.22 times the sum of their covalent radii plus 0.1 Å, and hollows of different stacking aren't told apart.", "search": "The learned potential PET-MAD began 18 scans and 40 guesses with the bonds half made, and refined the lowest, which it also tried at 24 other places. Another learned potential climbed from 32 copies of the lowest tops. DFT tried 2 of the lowest paths, and a lower one may exist. Moves between sites and conformers are taken to be faster than the step. One calculator jumped between all these structures, which is the likely cause of any warning on its trajectory's energy.", "known_errors": ["Against 15 barriers of small molecules on Ru, Rh, Ir and NiAl, derived from measurements (three are those of functionals that match molecular beams, one of them RPBE), the mean absolute error was 0.41 eV (46% of the mean size) in rev-vdW-DF2, 0.50 (55%) in r²SCAN+rVV10, 0.35 (39%) in optB88-vdW and 0.16 (18%) in RPBE. On average rev-vdW-DF2 put the 7 from the gas 0.56 eV (77%) too low, the 5 splittings on the surface 0.29 eV (31%) too low and the 3 recombinations 0.28 eV (22%) too high. In rev-vdW-DF2, 29 differences between them of over 0.2 eV (0.87 on average) were 58% off, and 86% had the right sign. So rev-vdW-DF2 missed our pass mark (0.2 eV and 25%, with differences under 50% off and 85% right in sign). RPBE met it. Trends between faces are barely tested. No measured case had a halogen, a precursor or a large ligand, or was on Mo or a silicide.", "A random 162 steps were searched again on PET-MAD alone, about three times as hard and from another seed. In rev-vdW-DF2 its top was over 0.1 eV lower (about 14% of a typical barrier) in 24, and that much higher in 11. Only 10 of the lower ones were converged saddles that lead to the products, and those were at most 0.5 eV lower.", "As a test of the program alone, VASP made r²SCAN+rVV10 single points on the same structures for 1099 steps of smaller fragments without spin. Its barriers differed from our DFT code's by a mean 0.004 eV (0.6% of their mean size), and by at most 0.03."], "outcome": "The top is a saddle that was converged on DFT's forces, with a negative curvature along its mode. DFT relaxations from its two sides gave the structures before and after it. Those could stop at 0.05 eV/Å, so either may be a shelf and no true minimum.", "top_above_the_reactants_eV": {"rev-vdW-DF2": 0.58, "r²SCAN+rVV10": 0.66, "optB88-vdW": 0.56, "RPBE": 0.33, "range": "0.33 eV, 62% of their mean size (0.10 eV without RPBE)"}, "reaction_energy_eV": {"rev-vdW-DF2": -0.46, "r²SCAN+rVV10": -0.45, "optB88-vdW": -0.5, "RPBE": -0.72, "range": "0.27 eV, 51% of their mean size (0.05 eV without RPBE)", "signs": "agree"}, "rates": {"about": "By transition-state theory, at kT/h over the highest in free energy of the top and the two sides, with no tunnelling, diffusion or count of equivalent paths. Where two fragments meet, a constant is per site, and is to be multiplied by both coverages. The adsorbate's atoms vibrate harmonically on a rigid slab, with imaginary modes and those under 50 cm⁻¹ raised to that, which understates the entropy of what is loosely bound.", "°C": [200, 300, 400], "forward": {"rev-vdW-DF2_zero_point_change_to_the_top_eV": -0.05, "rev-vdW-DF2_prefactor_over_the_top_at_300_°C_per_s": "4.6e+13", "log10_rate_constant_per_s": {"rev-vdW-DF2": [8.0, 9.0, 9.8], "r²SCAN+rVV10": [7.1, 8.4, 9.2], "optB88-vdW": [8.1, 9.2, 9.9], "RPBE": [10.6, 11.2, 11.7], "range": [3.5, 2.8, 2.5], "range_without_RPBE": [1.0, 0.8, 0.7]}}, "backward": {"rev-vdW-DF2_zero_point_change_to_the_top_eV": 0.02, "rev-vdW-DF2_prefactor_over_the_top_at_300_°C_per_s": "3.3e+12", "log10_rate_constant_per_s": {"rev-vdW-DF2": [1.2, 3.2, 4.6], "r²SCAN+rVV10": [0.5, 2.6, 4.1], "optB88-vdW": [1.0, 3.0, 4.4], "RPBE": [1.2, 3.2, 4.6], "range": [0.7, 0.6, 0.5], "range_without_RPBE": [0.7, 0.6, 0.5]}}}, "in_rev-vdW-DF2": {"apart": {"CCCHCHCO*": "C to 4 Rh; C to 2 Rh (×2); C to 1 Rh (×2); O to 2 Rh", "CHCHCC*": "C to 4 Rh; C to 2 Rh (×2); C to 1 Rh", "CO*": "C to 2 Rh"}, "along_the_path": {"before": {"eV_against_the_top_on_the_structures_mesh": -0.28, "parting_C5–C7_Å": 1.49, "bonded": "C to 4 Rh; C to 2 Rh; C to 1 Rh (×3)"}, "top": {"eV_against_the_top_on_the_structures_mesh": 0.0, "parting_C5–C7_Å": 1.75, "bonded": "C to 4 Rh; C to 2 Rh (×2); C to 1 Rh (×2)"}, "after": {"eV_against_the_top_on_the_structures_mesh": -1.12, "parting_C5–C7_Å": 2.95, "bonded": "C to 4 Rh; C to 2 Rh (×3); C to 1 Rh"}}, "at_the_top": {"bonds_to_the_slab_Å": {"C1–Rh(s)": [2.02, 2.02, 2.35, 2.35], "C2–Rh(s)": [2.01, 2.12], "C3–Rh(s)": [2.25], "C5–Rh(s)": [2.13, 2.27], "C7–Rh(s)": [1.86]}, "own_bonds_Å": {"C1–C2": 1.39, "C2–C3": 1.42, "C3–H4": 1.1, "C3–C5": 1.47, "C5–H6": 1.1, "C5–C7": 1.75, "C7–O8": 1.18}, "bader_charge_e": -0.72, "bader_charges_e": {"C1": -0.29, "C2": -0.26, "C3": -0.01, "H4": 0.08, "C5": -0.19, "H6": 0.08, "C7": 0.94, "O8": -1.08}, "work_function_eV": {"clean": 5.37, "with_it": 5.25}, "d_band_centre_of_the_bonded_atoms_when_clean_eV": -1.69, "largest_move_of_a_slab_atom_Å": 0.23, "wavenumbers_cm-1": "367i 59 137 188 307 320 358 382 388 428 464 476 574 631 798 868 910 1055 1164 1256 1437 1840 2992 3026", "structure_Å": "C1 0.00 0.00 1.06; C2 -0.10 -1.31 1.51; C3 0.64 -2.41 2.02; H4 1.38 -2.25 2.81; C5 0.20 -3.79 1.78; H6 0.59 -4.54 2.48; C7 -1.52 -3.96 2.06; O8 -2.04 -3.87 3.11; Rh(s) -1.45 -1.53 0.03; Rh(s) -1.35 1.15 0.09; Rh(s) 1.44 -1.58 0.09; Rh(s) 1.36 1.15 0.10; Rh(s) -1.38 -4.26 0.22; Rh(s) 1.38 -4.25 0.06"}}, "run_times": ["a search for a fragment's poses with the learned potential PET-MAD (88 atoms): 1,000 s on 16 vCPUs (Intel Xeon).", "a search for a step's saddles with the learned potential PET-MAD (88 atoms): 1,250 s on 16 vCPUs (AMD EPYC).", "rev-vdW-DF2 search for a saddle and its ends in our DFT code, with the learned potential PET-MAD choosing the steps (88 atoms): 1,379 s on 16 vCPUs (AMD EPYC).", "rev-vdW-DF2 relaxation of a slab in our DFT code (80 atoms): 67 s on 16 vCPUs (Intel Xeon).", "rev-vdW-DF2 single point on a slab in our DFT code, with a search for lower electronic states, 3 runs (80 to 88 atoms): 36 to 509 s each on 16 vCPUs (AMD EPYC).", "r²SCAN+rVV10 single point on a slab in our DFT code, with a search for lower electronic states, 2 runs (80 to 88 atoms): 157 to 200 s each on 16 vCPUs (AMD EPYC).", "optB88-vdW single point on a slab in our DFT code, with a search for lower electronic states, 2 runs (80 to 88 atoms): 129 to 260 s each on 16 vCPUs (Intel Xeon).", "RPBE single point on a slab in our DFT code, with a search for lower electronic states, 2 runs (80 to 88 atoms): 153 to 169 s each on 16 vCPUs (Intel Xeon).", "searches for saddles and their ends with a learned potential, and not DFT (88 atoms): 23 s on one shared H100.", "rev-vdW-DF2 force constants of an adsorbate by finite differences in our DFT code, 2 runs (88 atoms): 479 to 806 s each on 16 vCPUs (AMD EPYC, Intel Xeon)."]}